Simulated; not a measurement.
{"film": "Ir", "face": "Ir(111)", "precursor": "Ir(C2H4)2(acac)", "co_reactants": ["NH3"], "abbreviations": {"Hacac": "acetylacetone (enol), C5H8O2", "acac": "acetylacetonate, C5H7O2"}, "about": "A calculated cycle of thermal atomic layer deposition (ALD), in growth on one face of the film itself, so it says nothing of nucleation on another material. Its values are calculated, and use a measurement only where they say so. The precursor and the process may never have been tried, and volatility wasn't calculated. * marks an adsorbed species, (g) a gas and (s) a solid. Formulas show which atoms are joined, and no multiple bonds.", "caveat": "In rev-vdW-DF2's tests of this slab with Cl, CO and an adatom, a finer k-mesh than the energies' moved an energy of adsorption by up to 0.02 eV (1.0%), a wider cell (where the site was the same) by 0.05 eV (2.3%), and more held layers by 0.06 eV (2.9%), where the percentages are of those energies' mean size.", "series": ["Thermal ALD on Ir(111) with NH3, in which the metal's precursor changes", "Thermal ALD on Ir(111) from Ir(C2H4)2(acac), in which the co-reactant changes", "Thermal ALD from Ir(C2H4)2(acac) and NH3, in which the film or its face changes"], "conditions": "Ir(C2H4)2(acac) at 10 Pa for 2 s, then NH3 at 100 Pa for 10 s, each followed by 5 s in vacuum.", "method": {"slab": "The slab was cut from the crystal at rev-vdW-DF2's lattice (a = 3.859 Å), and is 11.1 Å thick, with its lowest 67% of atoms held.", "dft": "Plane-wave PAW DFT in our DFT code. Each adsorbed fragment and each step was calculated alone on a slab about 11 to 14 Å wide. Learned potentials proposed poses and paths, and rev-vdW-DF2 gave the structures and the adsorbates' harmonic vibrations. r²SCAN+rVV10, optB88-vdW and RPBE are single points on those. optB88-vdW is close kin to rev-vdW-DF2, so their agreement shows little. RPBE has no dispersion, and can leave a molecule unbound on those structures, which acts as a false barrier to its landing, so its kinetics means little for bulky precursors.", "network": "The steps were listed by rule: the loss of each ligand, the scissions of small fragments, chosen transfers of H and of ligands, and the ways to volatile products. A step outside that list may be faster. A metal complex or silane that any of our cycles doses is taken only in the pose in which it lands, even where a step makes it on the face. Some have a form that is lower by 0.2 to about 2 eV, so such a step can be far too slow. A larger ligand breaks down only by the one or two routes that a rough search with the learned potential PET-MAD found easiest, and takes H in one order. That choice matters: for one Ru precursor, adding other cycles' carbon fragments cut the growth 7 to 600 times, and the precursor's own deposition thousands of times.", "rates": "Harmonic transition-state theory, on the adsorbates' own modes less a saddle's lowest, with those under 50 cm⁻¹ raised to that, and ideal gases with their full entropy. There's no tunnelling, and equivalent paths count once. Diffusion and a molecule's landing in its adsorbed state are assumed to have no barrier. An atom joins or leaves a solid, with no barrier, as a bare adatom. On a flat face a lone one usually lies well above the solid, so the last ligand may leave more easily at a real step or island. A metal atom can also do so with one of the face's O, as at a kink, and in a further run with one halogen. Either can give etching, which may or may not be real. Where DFT's layers of a compound film's own elements, or of Al or Zn, gather into islands, atoms also pass straight between those and the solids, which can speed etching as well as growth, though a step's values are a lone adatom's. Other atoms first have to leave theirs.", "simulation": "Our own mean-field rate equations, with 15 sites a nm² and nothing fitted to measurements, ran from the clean face for up to 100 cycles. Residues can go on building up for thousands, so even a growth that isn't marked as still changing may later fall, or stop. By-products never return, one with a metal, Si or B but no C or H leaves no faster than its vapour pressure in that functional allows (where it isn't also a reactant, and the calculated solids and 100 Pa of O2 can make it up; RPBE's is often many powers of ten above the others', and can give false etching), and the face keeps its structure. In a cycle, residues stay on top and block the face, and a solid that their chemical potentials favour is only noted. The precursor was also run by itself, on the steps that all its cycles on this face share, and once more with its metal's carbides, nitrides, oxides and phosphides free to grow and one atomic layer of the film within reach. Any carbon of its own can also become graphite, with no barrier, in a third such run, and in no other. In those three its own O, and its N except on a nitride, are crowded as its other fragments are. No other solid has a surface of its own, so the model can miss the growth of an oxide that ends a real window. The cycles ended sooner only where they repeated exactly, or were very slow to integrate. Any others are marked as still changing if their deposit varied by over 5% plus 0.005 atoms a nm² in the last 30, unless they swing. A swing's mean can depend on the time steps. Bare foreign adatoms that are under 1e-20 a site name no solid, unless the face also holds islands of them, or bare carbon chains.", "crowding": "A fragment's binding weakens as in DFT's layers of it, or of one with the same two or more atoms other than H, and steeply beyond the densest, which a small cell can make too sharp for a large ligand. Any other, and NH3, is raised by the layer's spreading pressure times its van der Waals footprint, and if it's volatile by at most its binding. Any attraction in DFT's layers is left out, unless single atoms gather into islands. A gas with a calculated vapour pressure counts as volatile above 1e-4 Pa, a sharp switch that can itself start or stop the growth. Only this cycle's own layers lend their curves, so another cycle on this face may crowd the same fragment differently. A molecule that may lie on top of the layer takes almost no room, so one that evaporates slowly can pile up past a layer. A metal complex's saddle is raised as its reactants are, and any other by the mean of its two sides. There are no hydrogen bonds between unlike species, so NH3 and H2O are hindered too much. In 5678 of our rev-vdW-DF2 calculations of a fragment or a saddle in a layer of another, made after this rule was chosen, the mean rise was 0.52 eV, and 0.80 eV by this rule, whose mean error was 0.50 eV (77% of the rises' mean size). 40% of those layers were of O, CO, Cl or F, and 75% on pure metals. A full layer can jam, since a step's products need their whole size in it, which can give a false lack of growth. Growth can be very sensitive to those sizes: making one residue 7% smaller cut one cycle's a hundredfold, and giving fragments that differ only in H their own sizes, in place of one, moved some onsets by over 200 K, in several functionals alike. The model also assumes that H crowds only H, that bare metal atoms crowd only each other, that a co-reactant's own O, N, halogen, Si, B, Al or Zn species crowd only each other (but for O beside a halide or oxide precursor), and that all the rest crowd each other. In DFT's layers those groups do crowd each other. The assumption stands in for a real layer's defects and for reactions on top of it, so the groups' amounts can add up to more than a real face holds. One further run has a single group. Where a layer was calculated in two cells, and its lone fragment binds more strongly in the wider one than in the narrower, that gain is left out, as is any smaller repulsion."}, "checks_against_measurements": ["This model missed our pass mark against published processes (70% of each outcome right, and temperatures within 50 K, better than guessing their median and 75% in order). So did an earlier version, whose cases guided its changes. It ran at its own doses, on flat faces, and is fitted to no case, but wasn't built blind to any. Growth counted, self-limited or not, at any temperature that the paper tried, unless one foreign solid stayed favoured. The figures are rev-vdW-DF2's. Its new cases are too few for a pass. Of 6 processes that grew the metal, it grew it in 3, but all of those are just old cases with one more dose. In 6 that grew an oxide or a nitride, it grew no metal, but nothing else either. For 7 precursors, its temperatures of decomposition were a mean 219 K from the published ones (42% of the absolute temperature; +162 K with its sign), or 120 K (23%; +40 K) if their carbon can become graphite, against 85 K for guessing their median. Many of the published ones are only upper bounds, and one is disputed. On the old cases, which are no test of the changes, it grew the metal in 19 of the 24 that did (RPBE in 4, and rev-vdW-DF2 in 2 if every adsorbate crowds every other), and wrongly in 3 of the 11 that didn't. It was off by 78 K (16%; +58 K) in 18 lowest reported temperatures of growth, against 47 K for guessing, and by 267 K (50%; +255 K) in 8 of decomposition, or 126 K (24%; +37 K) with graphite, against 86 K. Temperatures outside 50 to 650 °C count as those ends, and without graphite 9 of the 15 precursors didn't decompose below 650 °C. Most of the processes that grew the metal burn the ligands of Ru, Rh or Ir, and none confirms the model's growth from a chloride, or of a silicide or an aluminide.", "Against the tabulated enthalpies of 26 whole reactions of 12 precursors (halides, carbonyls and RuO₄), for each molecule of precursor, the mean absolute error was 1.57 eV (47% of the mean size) in rev-vdW-DF2, 1.59 (47%) in r²SCAN+rVV10, 1.94 (57%) in optB88-vdW and 1.76 (52%) in RPBE. Every one was too far uphill in every method, so the methods' spread doesn't show this error. VASP repeated three of them in all but RPBE, and was a further 0.05 to 0.36 eV uphill (2% to 13% of the error). In rev-vdW-DF2, 93 differences between them of over 0.3 eV (5.1 on average) were 15% off, and 95% had the right sign. So rev-vdW-DF2 missed our pass mark (0.5 eV and 15%). For 3 that burn two precursors' ligands, the mean absolute error was 5.53 eV (8.9% of the mean size) in rev-vdW-DF2, 4.46 (7.1%) in r²SCAN+rVV10, 5.67 (9.1%) in optB88-vdW and 4.88 (7.8%) in RPBE. So rev-vdW-DF2 missed our pass mark (the same).", "Against 15 barriers of small molecules on Ru, Rh, Ir and NiAl, derived from measurements (three are those of functionals that match molecular beams, one of them RPBE), the mean absolute error was 0.41 eV (46% of the mean size) in rev-vdW-DF2, 0.50 (55%) in r²SCAN+rVV10, 0.35 (39%) in optB88-vdW and 0.16 (18%) in RPBE. On average rev-vdW-DF2 put the 7 from the gas 0.56 eV (77%) too low, the 5 splittings on the surface 0.29 eV (31%) too low and the 3 recombinations 0.28 eV (22%) too high. In rev-vdW-DF2, 29 differences between them of over 0.2 eV (0.87 on average) were 58% off, and 86% had the right sign. So rev-vdW-DF2 missed our pass mark (0.2 eV and 25%, with differences under 50% off and 85% right in sign). RPBE met it. Trends between faces are barely tested. No measured case had a halogen, a precursor or a large ligand, or was on Mo or a silicide.", "Against 9 binding energies of H, O and small molecules on Ru, Rh and Ir, derived from measurements, the mean absolute error was 0.33 eV (29% of the mean size) in rev-vdW-DF2, 0.49 (43%) in r²SCAN+rVV10, 0.33 (29%) in optB88-vdW and 0.29 (25%) in RPBE. In rev-vdW-DF2, all of them were too strong. RPBE's error is mostly that of NH₃ and two alkanes, which it binds too weakly or not at all. In rev-vdW-DF2, 7 differences between them of over 0.2 eV (0.61 on average) were 25% off, and 100% had the right sign. So rev-vdW-DF2 missed our pass mark (0.2 eV and 25%, with differences under 50% off and 85% right in sign). Trends between faces are barely tested. No measured case had a halogen, a precursor or a large ligand, or was on Mo or a compound."], "this_network": {"fragments": 64, "steps": {"with a saddle": 99, "with no saddle on their lowest proposed path": 2, "with an estimated top": 3}, "layers": 18}, "how_steps_are_given": "Each functional's list is the reaction energy and the barrier (electronic, in eV), and log10 of the rate constant per second at 200, 300 and 400 °C. All are for the bare face, and count from reactants that lie apart, so crowding changes them. A rate is the constant times each reactant's coverage, and a landing's is for one site at its dose's pressure. The bonds and the prefactor are rev-vdW-DF2's, and the prefactor goes with the electronic barrier at 300 °C. The lists of fastest steps rank only scissions, chosen transfers and desorption, and not additions or most other reverse steps, which may be faster.", "cycle": {"simulation": "rev-vdW-DF2's at 375 °C", "outcome": "self-limited growth", "its last cycle's balance for each Ir atom, to two figures, without traces but with side reactions, which an endless supply of gas can make huge": "Ir(C2H4)2(acac)(g) + 9.1 NH3(g) → Ir(s) + 0.069 Hacac(g) + C2H4(g) + 0.22 C2H2(g) + 4.3 HCN(g) + 1.9 CO(g) + 16 H2(g) + 2.4 N2(g)", "route": "One closed route along that cycle's net flows, for one unit of Ir. Others run beside it, so its net reaction needn't be the balance.", "net": {"reaction": "Ir(C2H4)2(acac)(g) + 3 NH3(g) → Ir(s) + 2 C2H4(g) + 3 HCN(g) + 2 CO(g) + 13/2 H2(g)", "electronic energy, and free energy at 200, 300 and 400 °C with each gas at 1 bar, in eV": {"rev-vdW-DF2": [9.33, 1.24, -0.08, -1.42], "r²SCAN+rVV10": [10.5, 2.42, 1.09, -0.25], "optB88-vdW": [8.94, 0.85, -0.47, -1.81], "RPBE": [8.22, 0.13, -1.2, -2.53]}, "agreement": "The functionals disagree on the sign at 300 °C, where they differ by up to 2.29 eV, or 323% of its mean size.", "by_other_methods": {"about": "Enthalpy at 298 K, partly from measurement. The gases and the solid's free atoms are in each method, in Gaussians, with rev-vdW-DF2's vibrations. The atoms condense by their elements' measured enthalpies of sublimation (CRC Handbook, 2000), and a compound forms from its elements in rev-vdW-DF2. It has no spin–orbit coupling, whose lowering of a heavy atom would put deposition further downhill. No rate or simulation uses it. Against the tabulated enthalpies of 12 reductions of gaseous halides and oxides by H₂, the mean absolute error was 0.46 eV (20% of the mean size) in ωB97M-V, 0.55 (23%) in ωB97M(2) and 0.35 (15%) in CCSD(T). So ωB97M-V missed our pass mark (0.5 eV and 15%). On the 26 reactions by which the slabs' methods were checked, the mean absolute error was 0.72 eV (21% of the mean size) in ωB97M-V, 0.85 (25%) in ωB97M(2) and 0.32 (9.4%) in CCSD(T). On the 3 that burn ligands, the mean absolute error was 1.68 eV (2.7% of the mean size) in ωB97M-V, 1.68 (2.7%) in ωB97M(2) and 0.32 (2.1%) in CCSD(T) (on the 1 that gave a value). No scored case had Rh or Ir.", "enthalpy_at_25_°C_eV": {"CCSD(T)": 6.88, "ωB97M-V": 7.28, "ωB97M(2)": 7.64}}}, "doses": [{"dose": "Ir(C2H4)2(acac)", "sum": "Ir(C2H4)2(acac)(g) → Ir(s) + 2 C2H4(g) + 2 CO(g) + 7/2 H2(g) + 3 C*", "steps": [{"step": "Ir(C2H4)2(acac)(g) → Ir(C2H4)2(acac)*", "rev-vdW-DF2": [-2.49, 0.0, 3.6, 3.6, 3.6], "r²SCAN+rVV10": [-3.06, 0.0, 3.6, 3.6, 3.6], "optB88-vdW": [-2.48, 0.0, 3.6, 3.6, 3.6], "RPBE": [0.33, 0.33, -7.3, -6.5, -6.0]}, {"step": "Ir(C2H4)2(acac)* → Ir(CH3C(O)CC(CH3)O)(C2H4)2* + H*", "rev-vdW-DF2": [-0.61, 0.67, 8.8, 9.7, 10.4], "r²SCAN+rVV10": [-0.7, 0.67, 8.8, 9.7, 10.4], "optB88-vdW": [-0.52, 0.78, 7.6, 8.8, 9.6], "RPBE": [-0.67, 0.61, 9.4, 10.3, 10.9], "bonds_at_the_saddle": "C–H 1.59 Å", "log10_prefactor": 15.6}, {"step": "Ir(CH3C(O)CC(CH3)O)(C2H4)2* → Ir(C2H4)2* + CH3C(O)CC(CH3)O*", "note": "Its lowest proposed path had no saddle. Any further barrier is the height of a pose on that path over the lowest one.", "rev-vdW-DF2": [-0.29, 0.11, 11.4, 11.6, 11.8], "r²SCAN+rVV10": [-0.39, 0.14, 11.2, 11.4, 11.6], "optB88-vdW": [-0.26, 0.06, 11.9, 12.0, 12.1], "RPBE": [-0.54, 0.1, 11.6, 11.7, 11.9], "log10_prefactor": 12.6}, {"step": "CH3C(O)CC(CH3)O* → CH3C(C)O* + CH3CO*", "rev-vdW-DF2": [-0.19, 0.73, 5.0, 6.3, 7.1], "r²SCAN+rVV10": [-0.17, 0.74, 4.9, 6.2, 7.1], "optB88-vdW": [-0.17, 0.83, 4.0, 5.4, 6.4], "RPBE": [-0.48, 0.88, 3.5, 5.0, 6.0], "bonds_at_the_saddle": "C–C 1.90 Å", "log10_prefactor": 12.7}, {"step": "Ir(C2H4)2* → Ir(C2H4)* + C2H4*", "rev-vdW-DF2": [-0.24, 0.26, 10.0, 10.4, 10.7], "r²SCAN+rVV10": [-0.21, 0.28, 9.7, 10.2, 10.5], "optB88-vdW": [-0.24, 0.27, 9.8, 10.3, 10.6], "RPBE": [-0.31, 0.32, 9.4, 9.9, 10.2], "bonds_at_the_saddle": "Ir–C 2.86 Å", "log10_prefactor": 12.7}, {"step": "CH3C(C)O* → CH3CO* + C*", "rev-vdW-DF2": [-0.16, 0.63, 5.1, 6.3, 7.0], "r²SCAN+rVV10": [-0.36, 0.52, 6.3, 7.2, 7.8], "optB88-vdW": [-0.11, 0.71, 4.3, 5.6, 6.5], "RPBE": [0.12, 0.95, 1.7, 3.4, 4.6], "bonds_at_the_saddle": "C–C 1.96 Å", "log10_prefactor": 11.8}, {"step": "Ir(C2H4)* → Ir* + C2H4*", "rev-vdW-DF2": [0.68, 1.09, 0.6, 2.5, 3.9], "r²SCAN+rVV10": [0.74, 1.11, 0.4, 2.4, 3.8], "optB88-vdW": [0.67, 1.12, 0.3, 2.3, 3.7], "RPBE": [1.04, 1.48, -3.6, -0.9, 1.0], "bonds_at_the_saddle": "Ir–C 2.36 Å", "log10_prefactor": 12.1}, {"step": "CH3CO* → CH2CO* + H*", "times": "2", "rev-vdW-DF2": [0.23, 0.95, 3.2, 4.7, 5.8], "r²SCAN+rVV10": [0.11, 0.88, 3.9, 5.4, 6.4], "optB88-vdW": [0.33, 1.08, 1.8, 3.5, 4.8], "RPBE": [0.49, 1.19, 0.6, 2.6, 4.0], "bonds_at_the_saddle": "C–H 1.48 Å", "log10_prefactor": 13.1}, {"step": "CH2CO* → CHCO* + H*", "times": "2", "rev-vdW-DF2": [-0.23, 0.38, 10.8, 11.3, 11.7], "r²SCAN+rVV10": [-0.17, 0.45, 10.1, 10.7, 11.2], "optB88-vdW": [-0.22, 0.42, 10.3, 10.9, 11.4], "RPBE": [-0.35, 0.26, 12.1, 12.4, 12.6], "bonds_at_the_saddle": "C–H 1.43 Å", "log10_prefactor": 14.7}, {"step": "CHCO* → CO* + CH*", "times": "2", "rev-vdW-DF2": [-1.31, 0.41, 9.4, 10.1, 10.6], "r²SCAN+rVV10": [-1.49, 0.37, 9.9, 10.5, 10.9], "optB88-vdW": [-1.3, 0.44, 9.2, 9.9, 10.4], "RPBE": [-1.37, 0.39, 9.6, 10.3, 10.8], "bonds_at_the_saddle": "C–C 1.66 Å", "log10_prefactor": 13.7}, {"step": "C2H4* → C2H4(g)", "times": "2", "rev-vdW-DF2": [1.39, 1.39, 2.7, 5.1, 6.8], "r²SCAN+rVV10": [1.6, 1.6, 0.4, 3.2, 5.2], "optB88-vdW": [1.35, 1.35, 3.1, 5.5, 7.1], "RPBE": [0.61, 0.61, 11.0, 12.0, 12.7], "log10_prefactor": 17.3}, {"step": "CO* → CO(g)", "times": "2", "rev-vdW-DF2": [2.18, 2.18, -6.5, -2.7, 0.0], "r²SCAN+rVV10": [2.43, 2.43, -9.2, -4.8, -1.8], "optB88-vdW": [2.13, 2.13, -6.0, -2.3, 0.4], "RPBE": [1.8, 1.8, -2.5, 0.7, 2.9], "log10_prefactor": 16.5}, {"step": "CH* → C* + H*", "times": "2", "rev-vdW-DF2": [0.47, 1.1, 2.6, 4.5, 5.8], "r²SCAN+rVV10": [0.37, 1.05, 3.2, 4.9, 6.2], "optB88-vdW": [0.5, 1.17, 1.9, 3.9, 5.3], "RPBE": [0.54, 1.17, 1.9, 3.9, 5.3], "bonds_at_the_saddle": "C–H 1.53 Å", "log10_prefactor": 14.2}, {"step": "2 H* → H2*", "times": "7/2", "rev-vdW-DF2": [0.96, 1.01, 4.0, 6.0, 7.3], "r²SCAN+rVV10": [1.18, 1.19, 2.2, 4.4, 6.0], "optB88-vdW": [0.88, 0.95, 4.7, 6.5, 7.8], "RPBE": [0.77, 0.93, 4.9, 6.7, 7.9], "bonds_at_the_saddle": "H–H 0.76 Å", "log10_prefactor": 14.9}, {"step": "H2* → H2(g)", "times": "7/2", "rev-vdW-DF2": [0.05, 0.05, 11.1, 11.0, 11.0], "r²SCAN+rVV10": [0.06, 0.06, 11.0, 10.9, 10.9], "optB88-vdW": [0.06, 0.06, 11.0, 10.9, 10.9], "RPBE": [-0.02, 0.0, 11.8, 11.6, 11.5], "log10_prefactor": 11.4}, {"step": "Ir* → Ir(s)", "reaction_energy_eV": {"rev-vdW-DF2": -1.83, "r²SCAN+rVV10": -1.93, "optB88-vdW": -1.73, "RPBE": -1.72}}]}, {"dose": "NH3", "sum": "3 NH3(g) + 3 C* → 3 HCN(g) + 3 H2(g)", "steps": [{"step": "NH3(g) → NH3*", "times": "3", "rev-vdW-DF2": [-1.3, 0.0, 5.3, 5.2, 5.2], "r²SCAN+rVV10": [-1.48, 0.0, 5.3, 5.2, 5.2], "optB88-vdW": [-1.28, 0.0, 5.3, 5.2, 5.2], "RPBE": [-0.74, 0.0, 5.3, 5.2, 5.2]}, {"step": "NH3* → NH2* + H*", "times": "3", "rev-vdW-DF2": [0.3, 1.32, 0.7, 2.7, 4.2], "r²SCAN+rVV10": [0.25, 1.41, -0.3, 2.0, 3.6], "optB88-vdW": [0.33, 1.33, 0.5, 2.6, 4.1], "RPBE": [0.44, 1.38, 0.0, 2.2, 3.8], "bonds_at_the_saddle": "N–H 1.66 Å", "log10_prefactor": 14.3}, {"step": "NH2* → NH* + H*", "times": "3", "rev-vdW-DF2": [-0.21, 1.04, 3.8, 5.5, 6.6], "r²SCAN+rVV10": [-0.25, 1.05, 3.7, 5.4, 6.6], "optB88-vdW": [-0.19, 1.1, 3.2, 5.0, 6.2], "RPBE": [-0.15, 1.13, 2.9, 4.7, 6.0], "bonds_at_the_saddle": "N–H 1.36 Å", "log10_prefactor": 14.6}, {"step": "NH* → H* + N*", "times": "3", "rev-vdW-DF2": [0.21, 1.19, 2.1, 4.1, 5.5], "r²SCAN+rVV10": [0.14, 1.21, 2.0, 4.0, 5.4], "optB88-vdW": [0.23, 1.24, 1.6, 3.7, 5.1], "RPBE": [0.23, 1.2, 2.1, 4.1, 5.5], "bonds_at_the_saddle": "N–H 1.41 Å", "log10_prefactor": 14.6}, {"step": "C* + N* → CN*", "times": "3", "rev-vdW-DF2": [0.52, 2.03, -7.8, -4.0, -1.4], "r²SCAN+rVV10": [0.6, 2.18, -9.3, -5.3, -2.5], "optB88-vdW": [0.37, 2.03, -7.7, -4.0, -1.4], "RPBE": [0.28, 1.96, -7.0, -3.4, -0.8], "bonds_at_the_saddle": "C–N 1.79 Å", "log10_prefactor": 13.8}, {"step": "CN* + H* → HCN*", "times": "3", "rev-vdW-DF2": [-0.1, 0.95, 2.7, 4.4, 5.6], "r²SCAN+rVV10": [0.01, 1.07, 1.4, 3.3, 4.7], "optB88-vdW": [-0.05, 1.04, 1.8, 3.6, 4.9], "RPBE": [-0.02, 1.02, 2.0, 3.8, 5.1], "bonds_at_the_saddle": "C–H 1.32 Å", "log10_prefactor": 12.8}, {"step": "HCN* → HCN(g)", "times": "3", "rev-vdW-DF2": [1.42, 1.42, 2.4, 5.0, 6.7], "r²SCAN+rVV10": [1.67, 1.67, -0.2, 2.8, 4.9], "optB88-vdW": [1.27, 1.27, 3.9, 6.2, 7.8], "RPBE": [0.67, 0.67, 10.3, 11.5, 12.3], "log10_prefactor": 17.4}, {"step": "2 H* → H2*", "times": "3", "values": "as above"}, {"step": "H2* → H2(g)", "times": "3", "values": "as above"}]}]}, "competing_reactions": {"fastest_steps_of_each_reactant_and_ligand": {"Ir(C2H4)2(acac)*": [{"step": "Ir(C2H4)2(acac)* + H* → Ir(C2H4)2* + Hacac*", "note": "Its top isn't a converged saddle, but is held where a learned potential's was.", "rev-vdW-DF2": [-0.41, 0.37, 10.7, 11.3, 11.7], "r²SCAN+rVV10": [-0.48, 0.55, 8.8, 9.7, 10.4], "optB88-vdW": [-0.3, 0.38, 10.6, 11.2, 11.6], "RPBE": [-0.61, 0.12, 13.0, 13.1, 13.1], "log10_prefactor": 14.6}, {"step": "Ir(C2H4)2(acac)* → Ir(CH3C(O)CC(CH3)O)(C2H4)2* + H*", "values": "as above"}, {"step": "Ir(C2H4)2(acac)* → Ir(C2H4)2* + acac*", "note": "Its top is the highest of several saddles.", "rev-vdW-DF2": [-0.51, 0.44, 8.9, 9.6, 10.2], "r²SCAN+rVV10": [-0.61, 0.47, 8.6, 9.4, 10.0], "optB88-vdW": [-0.42, 0.46, 8.7, 9.5, 10.1], "RPBE": [-0.75, 0.32, 10.2, 10.7, 11.1], "bonds_at_the_saddle": "Ir–O 2.61 Å", "log10_prefactor": 13.5}, {"step": "Ir(C2H4)2(acac)* → Ir(C2H4)2(acac)(g)", "rev-vdW-DF2": [2.49, 2.49, -6.1, -1.5, 1.6], "r²SCAN+rVV10": [3.06, 3.06, -12.2, -6.6, -2.6], "optB88-vdW": [2.48, 2.48, -6.0, -1.5, 1.7], "RPBE": [-0.33, 0.0, 13.0, 13.1, 13.1], "log10_prefactor": 20.3}], "NH3*": [{"step": "NH3* → NH3(g)", "rev-vdW-DF2": [1.3, 1.3, 2.8, 4.9, 6.5], "r²SCAN+rVV10": [1.48, 1.48, 0.9, 3.4, 5.2], "optB88-vdW": [1.28, 1.28, 3.1, 5.2, 6.7], "RPBE": [0.74, 0.74, 8.8, 9.9, 10.7], "log10_prefactor": 16.4}, {"step": "NH3* + O* → NH2* + OH*", "rev-vdW-DF2": [0.56, 1.03, 2.9, 4.5, 5.7], "r²SCAN+rVV10": [0.54, 1.13, 1.8, 3.6, 4.9], "optB88-vdW": [0.59, 1.02, 3.0, 4.6, 5.8], "RPBE": [0.64, 0.96, 3.6, 5.1, 6.2], "bonds_at_the_saddle": "N–H 1.41 Å, H–O 1.12 Å", "log10_prefactor": 13.6}, {"step": "NH3* + NH* → 2 NH2*", "rev-vdW-DF2": [0.52, 1.02, 2.5, 4.2, 5.4], "r²SCAN+rVV10": [0.5, 1.08, 2.0, 3.7, 5.0], "optB88-vdW": [0.53, 1.02, 2.5, 4.2, 5.4], "RPBE": [0.59, 1.04, 2.4, 4.1, 5.3], "bonds_at_the_saddle": "N–H 1.23 Å, H–N 1.35 Å", "log10_prefactor": 13.2}, {"step": "NH3* → NH2* + H*", "values": "as above"}], "C2H4*": [{"step": "C2H4* → CH2CH* + H*", "rev-vdW-DF2": [-0.17, 0.28, 10.9, 11.2, 11.4], "r²SCAN+rVV10": [-0.25, 0.2, 11.7, 11.8, 12.0], "optB88-vdW": [-0.08, 0.4, 9.6, 10.1, 10.5], "RPBE": [-0.06, 0.39, 9.7, 10.2, 10.6], "bonds_at_the_saddle": "C–H 1.48 Å", "log10_prefactor": 13.6}, {"step": "C2H4* → C2H4(g)", "values": "as above"}, {"step": "C2H4* → 2 CH2*", "rev-vdW-DF2": [0.34, 1.45, -1.7, 0.9, 2.8], "r²SCAN+rVV10": [0.27, 1.45, -1.7, 0.9, 2.8], "optB88-vdW": [0.41, 1.52, -2.4, 0.4, 2.3], "RPBE": [0.42, 1.54, -2.6, 0.2, 2.1], "bonds_at_the_saddle": "C–C 2.07 Å", "log10_prefactor": 13.7}], "acac*": [{"step": "acac* → CH3C(O)CC(CH3)O* + H*", "rev-vdW-DF2": [-0.39, 0.5, 9.4, 10.2, 10.7], "r²SCAN+rVV10": [-0.48, 0.52, 9.2, 10.0, 10.5], "optB88-vdW": [-0.36, 0.51, 9.2, 10.0, 10.6], "RPBE": [-0.46, 0.32, 11.2, 11.7, 12.0], "bonds_at_the_saddle": "C–H 1.48 Å", "log10_prefactor": 14.5}, {"step": "acac* → CH3C(CH)O* + CH3CO*", "rev-vdW-DF2": [-0.71, 0.39, 9.1, 9.8, 10.3], "r²SCAN+rVV10": [-0.8, 0.41, 9.0, 9.7, 10.2], "optB88-vdW": [-0.7, 0.37, 9.3, 10.0, 10.4], "RPBE": [-0.94, 0.36, 9.5, 10.1, 10.6], "bonds_at_the_saddle": "C–C 2.10 Å", "log10_prefactor": 13.2}, {"step": "acac* + NH3* → Hacac* + NH2*", "rev-vdW-DF2": [0.41, 1.02, 1.4, 3.2, 4.4], "r²SCAN+rVV10": [0.37, 1.02, 1.4, 3.2, 4.4], "optB88-vdW": [0.45, 1.04, 1.2, 3.0, 4.2], "RPBE": [0.58, 1.31, -1.7, 0.6, 2.2], "bonds_at_the_saddle": "N–H 2.09 Å, O–H 1.01 Å", "log10_prefactor": 12.1}]}, "the_precursor_alone": {"about": "One dose and purge of the precursor on the clean face at 400 °C, in rev-vdW-DF2's simulation.", "gases_given_off_less_taken_up_per_nm2": {"H2(g)": 7.9, "CO(g)": 3.4, "Ir(C2H4)2(acac)(g)": -1.8, "C2H4(g)": 1.7, "C2H2(g)": 1.2, "Hacac(g)": 0.11, "CH2CO(g)": 0.0063}, "left_on_each_nm2": {"C*": 3.2, "CH*": 1.2, "C2*": 0.9, "CHC*": 0.27}, "one_of_its_routes": "Ir(C2H4)2(acac)(g) → Ir(s) + 2 C2H4(g) + 2 CO(g) + 5/2 H2(g) + 2 CH* + C*", "steps": [{"step": "Ir(C2H4)2(acac)(g) → Ir(C2H4)2(acac)*", "values": "as above"}, {"step": "Ir(C2H4)2(acac)* → Ir(CH3C(O)CC(CH3)O)(C2H4)2* + H*", "values": "as above"}, {"step": "Ir(CH3C(O)CC(CH3)O)(C2H4)2* → Ir(C2H4)2* + CH3C(O)CC(CH3)O*", "values": "as above"}, {"step": "CH3C(O)CC(CH3)O* → CH3C(C)O* + CH3CO*", "values": "as above"}, {"step": "Ir(C2H4)2* → Ir(C2H4)* + C2H4*", "values": "as above"}, {"step": "CH3C(C)O* → CH3CO* + C*", "values": "as above"}, {"step": "Ir(C2H4)* → Ir* + C2H4*", "values": "as above"}, {"step": "CH3CO* → CH2CO* + H*", "times": "2", "values": "as above"}, {"step": "CH2CO* → CHCO* + H*", "times": "2", "values": "as above"}, {"step": "CHCO* → CO* + CH*", "times": "2", "values": "as above"}, {"step": "C2H4* → C2H4(g)", "times": "2", "values": "as above"}, {"step": "CO* → CO(g)", "times": "2", "values": "as above"}, {"step": "2 H* → H2*", "times": "5/2", "values": "as above"}, {"step": "H2* → H2(g)", "times": "5/2", "values": "as above"}, {"step": "Ir* → Ir(s)", "values": "as above"}]}, "by_thermodynamics": {"about": "Each reactant's most favourable overall reaction by itself or with the film, whatever its rate, among the calculated solids and this network's gases, by rev-vdW-DF2's free energy at 300 °C.", "Ir(C2H4)2(acac)": {"reaction": "Ir(C2H4)2(acac)(g) → Ir(s) + 17/4 C(s) + CO2(g) + 15/4 CH4(g)", "electronic energy, and free energy at 200, 300 and 400 °C with each gas at 1 bar, in eV": {"rev-vdW-DF2": [-4.35, -6.82, -7.28, -7.73], "r²SCAN+rVV10": [-4.37, -6.84, -7.31, -7.76], "optB88-vdW": [-4.28, -6.75, -7.21, -7.66], "RPBE": [-4.21, -6.68, -7.14, -7.59]}, "agreement": "The functionals agree on the sign at 300 °C, where they differ by up to 0.17 eV, or 2% of its mean size."}, "NH3": {"reaction": "NH3(g) → 3/2 H2(g) + 1/2 N2(g)", "electronic energy, and free energy at 200, 300 and 400 °C with each gas at 1 bar, in eV": {"rev-vdW-DF2": [0.84, -0.01, -0.12, -0.24], "r²SCAN+rVV10": [0.99, 0.14, 0.03, -0.09], "optB88-vdW": [0.77, -0.08, -0.19, -0.31], "RPBE": [0.8, -0.05, -0.16, -0.28]}, "agreement": "The functionals disagree on the sign at 300 °C, where they differ by up to 0.22 eV, or 176% of its mean size."}}, "decomposition_in_the_gas": {"method": "Single points in Gaussian bases in our DFT code, on PBE0-D3(BJ) structures, for the single steps that a search with the learned potential OrbMol-v2 found likeliest. Saddles have transition-state theory's rates, and bonds that break without one a ceiling, from rejoining at every collision. The rates are for 10 Pa of the vapour in 100 Pa of N2, and are forward ones alone, so less is lost where the products rejoin. Surfaces, chains and routes of several steps aren't counted, and can be far faster. Against 5 measured rates of silanes' and aluminium alkyls' eliminations at high pressure, the rates were off by a mean factor of 18.1 in ωB97M-V, 19.8 in PBE0-D3(BJ) and 86.0 in r²SCAN-D4. As free-energy barriers, in ωB97M-V, 8 differences between them of over 0.2 eV (0.68 on average) were 29% off, and 100% had the right sign. So ωB97M-V missed our pass mark (tenfold, with differences under 50% off and 85% right in sign). No transition metal's rate was checked, nor the slowing at low pressure. These rates aren't in the simulation.", "Ir(C2H4)2(acac)": {"no_result": "It isn't given here."}, "NH3": {"fastest_at_400_°C": "NH3 → NH2 + H", "log10 of a ceiling on the calculated channels' forward rate per second at 200, 300 and 400 °C": {"ωB97M-V": [-38.2, -29.6, -23.6], "PBE0-D3(BJ)": [-36.8, -28.6, -22.7], "r²SCAN-D4": [-36.3, -28.1, -22.3], "ωB97M(2)": [-38.4, -29.8, -23.8], "CCSD(T)": [-37.9, -29.4, -23.5]}}}}, "simulated_growth": {"about": "Simulated every 25 °C. Growth is the metal's atoms a nm² in the last cycle, and counts from 0.15. It's unlimited, as in chemical vapour deposition, if it's over 30 or if a dose of the precursor by itself still deposits over a quarter as much after 200 to 1,900 s of it, on the shared steps, which lack any traps or routes that this cycle's add. That deposit may then still be changing, by tenfold or more. What one reactant deposits otherwise is named at about that share, and etching is a net loss of the metal. Such rates assume an endless supply of gas. Self-limited growth needn't be saturated, since the cycle may clear the residues that stop a reactant by itself. A window is where growth is self-limited, the metal's share of the deposit is within 9 at.% of the film's, the precursor doesn't go on depositing with its residues, and no foreign solid is named. One is named only if it's favoured at the end of every dose (in unlimited growth, of the precursor's), among the elements and the incomplete set of compounds, nearly all binary, that were calculated. The face also has to hold over one atom a nm² of each of its foreign elements, even if only in whole ligands, so a solid may be favoured within a window too. Of several, the one that gains most for each of its atoms is named, though another may be more stable. Wherever growth passed those tests as self-limited, up to five cycles were also run with the precursor's dose 100 times as long, and likewise with that of any co-reactant with Al or Zn. The precursor's part of a deposit is its metal, and that co-reactant's is all the rest. Unless that part was then under 4.5 atoms a nm², or under 7.5 times the usual growth, whole runs followed with the dose 10 and 100 times as long, and one that swings gives its mean. A rise from one length to the next is steep if each usual dose's length adds over 0.15 atoms a nm², and over a quarter of the usual growth. Growth doesn't count as self-limited where that part passes 45 atoms a nm² (80 for the precursor on a metal, with a co-reactant of Si or B, or with one of Al or Zn where the precursor alone deposits under 0.15) with or after a steep rise, even if it then levels off. Where the hundredfold dose gave under 45, but over 13.5 and over 22.5 times the usual growth, a dose 1,000 times as long was run too, which counts only if its own rise is steep. All those runs start from the clean face, which a longer dose can poison sooner, so a rise can be missed. The amounts are given up to 400 °C, and not for the further runs. All four functionals put every checked deposition from a halide, a carbonyl or RuO4 too far uphill, by about half of its enthalpy's mean size, so a lack of growth, or etching, may be false even where they agree.", "doubt": "The precursor's carbon has no sink in the model's main runs, so any that stays shuts the face, and limits the growth by assumption. A lack of deposition by the precursor alone, or a window's upper end, is therefore no sign that it's stable. In the other limit, if its carbon can also become graphite with no barrier, which may be too easy, the precursor alone first goes on depositing at 150 °C in rev-vdW-DF2. Only bare C atoms and chains become graphite, so any other fragments can jam the face, and delay that by over 100 K.", "rev-vdW-DF2": {"outcomes": {"50 to 250 °C": "no growth of Ir, with solid C favoured", "275 to 300 °C": "self-limited growth, with solid C favoured", "325 to 650 °C": "self-limited growth"}, "°C": [100, 150, 200, 250, 300, 350, 400], "Ir in a cycle": [0, 0, 0, 0.11, 1.1, 2.1, 2.3], "Ir from the precursor alone, with no sink for its carbon": [0.024, 0, 0, 0, 0.037, 0.18, 0.4], "Ir from the precursor alone, if its residues can form solids, and its carbon graphite, with no barrier": [0.028, 0.17, 2.0, 25, 220, 1400, 6400], "atoms a nm² in a cycle with longer doses of Ir(C2H4)2(acac)": {"375 °C": {"times as long": [1, 10, 100], "Ir": [2.1, 4.4, 23]}, "400 °C": {"times as long": [1, 10, 100], "Ir": [2.3, 5.7, 34]}}, "C left in broken ligands by its first dose": [9.4, 9.5, 10, 11, 9.8, 8.1, 6.7], "at_250_°C_where_the_cycles_give_no_growth": {"left_on_each_nm2": {"CH*": 7.5, "N*": 5.8, "CH2C*": 0.25, "CH3C(C)O*": 0.21}, "most_limiting_step": "C* + N* → CN*, in the dose and purge of NH3. Its barrier on the bare face is 2.03 eV. Made ten times faster both ways, it raises the growth a few cycles later from 0.11 to 0.3, the most of 32 tried that pile up no residue. Over the last 20 of 200 more cycles the mean growth is 0.3 with that haste, and 0.11 without."}}, "r²SCAN+rVV10": {"outcomes": {"50 to 275 °C": "no growth of Ir, with solid C favoured", "300 to 325 °C": "self-limited growth, with solid C favoured", "350 to 400 °C": "self-limited growth"}, "°C": [100, 150, 200, 250, 300, 350, 400], "Ir in a cycle": [0, 0, 0, 0.028, 0.36, 1.8, 2.1], "Ir from the precursor alone, with no sink for its carbon": [0.016, 0, 0, 0, 0.021, 0.11, 0.4], "Ir from the precursor alone, if its residues can form solids, and its carbon graphite, with no barrier": [0.017, 0.031, 0.45, 4.9, 44, 300, 1600], "atoms a nm² in a cycle with longer doses of Ir(C2H4)2(acac)": {"375 °C": {"times as long": [1, 10, 100], "Ir": [2.0, 3.5, 17]}, "400 °C": {"times as long": [1, 10, 100], "Ir": [2.1, 5.0, 31]}}, "C left in broken ligands by its first dose": [11, 11, 11, 9.8, 10, 9.6, 8.7], "at_275_°C_where_the_cycles_give_no_growth": {"left_on_each_nm2": {"CH*": 8.8, "N*": 6.3, "CH2C*": 0.16, "CHC*": 0.083}, "most_limiting_step": "C* + N* → CN*, in the dose and purge of NH3. Its barrier on the bare face is 2.18 eV. Made ten times faster both ways, it raises the growth a few cycles later from 0.12 to 0.27, the most of 31 tried that pile up no residue. Over the last 20 of 200 more cycles the mean growth is 0.27 with that haste, and 0.12 without."}}, "optB88-vdW": {"outcomes": {"50 to 250 °C": "no growth of Ir, with solid C favoured", "275 to 325 °C": "self-limited growth, with solid C favoured", "350 °C": "self-limited growth", "375 to 650 °C": "unlimited growth, with solid C favoured"}, "°C": [100, 150, 200, 250, 300, 350, 400], "Ir in a cycle": [0.0098, 0, 0, 0.058, 1.1, 2.9, 3.9], "Ir from the precursor alone, with no sink for its carbon": [0.018, 0, 0, 0.006, 0.094, 0.7, 2.2], "Ir from the precursor alone, if its residues can form solids, and its carbon graphite, with no barrier": [0.018, 0.24, 2.7, 32, 280, 1700, 7500], "atoms a nm² in a cycle with longer doses of Ir(C2H4)2(acac)": {"350 °C": {"times as long": [1, 10, 100], "Ir": [2.9, 5.9, 35]}}, "still_changing_in_the_last_cycle": "100 °C", "C left in broken ligands by its first dose": [9.1, 9.1, 13, 14, 14, 10, 5.5], "at_250_°C_where_the_cycles_give_no_growth": {"left_on_each_nm2": {"N*": 5.7, "CH*": 3.1, "CH3C(C)O*": 2.7, "CH2C*": 0.43}, "most_limiting_step": "C* + N* → CN*, in the dose and purge of NH3. Its barrier on the bare face is 2.03 eV. Made ten times faster both ways, it raises the growth a few cycles later from 0.058 to 0.19, the most of 26 tried that pile up no residue. Over the last 20 of 200 more cycles the mean growth is 0.19 with that haste, and 0.058 without."}}, "RPBE": {"outcomes": {"50 to 650 °C": "no growth of Ir"}, "°C": [100, 150, 200, 250, 300, 350, 400], "Ir in a cycle": [0, 0, 0, 0, 0, 0, 0], "Ir from the precursor alone, with no sink for its carbon": [0, 0, 0, 0, 0, 0, 0], "Ir from the precursor alone, if its residues can form solids, and its carbon graphite, with no barrier": [0, 0, 0, 0, 0, 0, 0], "C left in broken ligands by its first dose": [0, 0, 0, 0, 0, 0, 0], "at_400_°C_where_the_cycles_give_no_growth": {"left_on_each_nm2": {"N*": 3.9}, "most_limiting_step": "Ir(C2H4)2(acac)* → Ir(C2H4)2* + acac*, in the dose and purge of Ir(C2H4)2(acac). Its barrier on the bare face is 0.32 eV. Made ten times faster both ways, it raises the growth a few cycles later from 4.4e-07 to 2.7e-06, the most of 30 tried that pile up no residue. Over the last 20 of 200 more cycles the mean growth is 2.7e-06 with that haste, and 4.4e-07 without."}}, "rev-vdW-DF2, if every adsorbate crowds every other": {"50 to 300 °C": "no growth of Ir, with solid C favoured", "325 to 350 °C": "unlimited growth, with solid C favoured", "375 °C": "self-limited growth", "400 to 650 °C": "unlimited growth, with solid C favoured"}}, "one_simulated_cycle": {"about": "Cycle 3 of rev-vdW-DF2's simulation at 375 °C, on each nm². Only the largest amounts are given.", "doses": [{"dose": "Ir(C2H4)2(acac)", "gases_given_off_less_taken_up": {"H2(g)": 7.9, "CO(g)": 3.9, "HCN(g)": 2.6, "C2H4(g)": 2.2, "Ir(C2H4)2(acac)(g)": -2.1, "C2H2(g)": 0.47, "Hacac(g)": 0.14}, "left_after_its_purge": {"C*": 3.0, "N*": 2.1, "CH*": 2.1, "C2*": 0.39, "CHC*": 0.26}}, {"dose": "NH3", "gases_given_off_less_taken_up": {"H2(g)": 27, "NH3(g)": -19, "HCN(g)": 6.4, "N2(g)": 5.0}, "left_after_its_purge": {"N*": 4.8}}]}, "simulated_window_up_to_400_°C": {"rev-vdW-DF2": "325 to 400 °C", "r²SCAN+rVV10": "350 to 400 °C", "optB88-vdW": "350 °C", "RPBE": "none", "agreement": "The functionals disagree on whether there is one.", "rev-vdW-DF2, if every adsorbate crowds every other": "375 °C", "what the precursor's own deposition leaves of each window if its carbon can also become graphite with no barrier": {"rev-vdW-DF2": "none", "r²SCAN+rVV10": "none", "optB88-vdW": "none"}, "caveat": "Within rev-vdW-DF2's window, a long dose of the precursor by itself favours solid C. It might go on decomposing on that solid, which the model can't show, so a real window may end far lower.", "solids_within_a_cycle": "At 375 °C rev-vdW-DF2 favours solid C after Ir(C2H4)2(acac), by 1.10 eV an atom. The model keeps such atoms on top, for another dose to remove, so a real film may be less pure, or that solid.", "self-limited growth, without the window's other conditions": {"rev-vdW-DF2": "275 to 400 °C", "r²SCAN+rVV10": "300 to 400 °C", "optB88-vdW": "275 to 350 °C", "RPBE": "none"}}}